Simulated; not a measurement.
{"step": "SiHN(CH3)2* → SiN(CH3)2* + H*", "face": "Mo₃Si(110)", "about": "Part of a network of reactions for the thermal atomic layer deposition of Mo3Si on itself. The slab was cut from the crystal at rev-vdW-DF2's lattice (a = 4.891 Å), and is 6.7 Å thick, with its lowest 44% of atoms held and Si outermost. In rev-vdW-DF2 it had the lowest surface energy of 15 endings of 5 low-index faces that aren't polar, each in its smallest cell, at chemical potentials midway between those of the film's equilibria with its two neighbouring solids. In rev-vdW-DF2's tests of this slab with Cl, CO and an adatom, a finer k-mesh than the energies' moved an energy of adsorption by up to 0.008 eV (0.5%), a wider cell (where the site was the same) by 0.005 eV (0.3%), and more held layers by 0.05 eV (3.1%), where the percentages are of those energies' mean size.", "method": "Plane-wave PAW DFT in our DFT code. rev-vdW-DF2 made the structures and vibrations, from starts that learned potentials proposed, and r²SCAN+rVV10, optB88-vdW and RPBE are single points on those structures. optB88-vdW is close kin to rev-vdW-DF2, so their agreement shows little, and RPBE has no dispersion, so it binds large fragments too weakly. A star marks what is adsorbed. Each fragment is alone in its cell on a clean face, where a film that grows is crowded and rough. Energies are electronic, with no zero-point energy unless they say so. The slab is Mo48Si24, with its lowest 32 atoms held, in a cell of 1.35 nm² by 25 Å, with a dipole correction. Its k-mesh is 2×2 shifted for structures and 3×3 shifted for energies, which are extrapolated from a Gaussian smearing of 0.2 eV. Each energy had a search for lower electronic states. rev-vdW-DF2's also tested for a magnet, and the other methods have spin only where it found one. Wavenumbers are with the slab held still, so by the reduced mass the stretch of a bond to one of its atoms is too low, by up to about half where that atom is much the lighter. Reactants and products are each at their lowest found, and apart, from runs that aren't among those timed here. Atoms count as bonded within 1.22 times the sum of their covalent radii plus 0.1 Å, and hollows of different stacking aren't told apart.", "search": "The learned potential PET-MAD began 18 scans and 40 guesses with the bonds half made, and refined the lowest, which it also tried at 24 other places. Another learned potential climbed from 32 copies of the lowest tops. DFT tried 2 of the lowest paths, and a lower one may exist. Moves between sites and conformers are taken to be faster than the step. One calculator jumped between all these structures, which is the likely cause of any warning on its trajectory's energy.", "known_errors": ["Against 15 barriers of small molecules on Ru, Rh, Ir and NiAl, derived from measurements (three are those of functionals that match molecular beams, one of them RPBE), the mean absolute error was 0.41 eV (46% of the mean size) in rev-vdW-DF2, 0.50 (55%) in r²SCAN+rVV10, 0.35 (39%) in optB88-vdW and 0.16 (18%) in RPBE. On average rev-vdW-DF2 put the 7 from the gas 0.56 eV (77%) too low, the 5 splittings on the surface 0.29 eV (31%) too low and the 3 recombinations 0.28 eV (22%) too high. In rev-vdW-DF2, 29 differences between them of over 0.2 eV (0.87 on average) were 58% off, and 86% had the right sign. So rev-vdW-DF2 missed our pass mark (0.2 eV and 25%, with differences under 50% off and 85% right in sign). RPBE met it. Trends between faces are barely tested. No measured case had a halogen, a precursor or a large ligand, or was on Mo or a silicide.", "A random 162 steps were searched again on PET-MAD alone, about three times as hard and from another seed. In rev-vdW-DF2 its top was over 0.1 eV lower (about 14% of a typical barrier) in 24, and that much higher in 11. Only 10 of the lower ones were converged saddles that lead to the products, and those were at most 0.5 eV lower.", "As a test of the program alone, VASP made r²SCAN+rVV10 single points on the same structures for 1099 steps of smaller fragments without spin. Its barriers differed from our DFT code's by a mean 0.004 eV (0.6% of their mean size), and by at most 0.03."], "outcome": "The top is a saddle that was converged on DFT's forces, with a negative curvature along its mode. DFT relaxations from its two sides gave the structures before and after it. Those could stop at 0.05 eV/Å, so either may be a shelf and no true minimum.", "top_above_the_reactants_eV": {"rev-vdW-DF2": 0.28, "r²SCAN+rVV10": 0.23, "optB88-vdW": 0.35, "RPBE": -0.13, "range": "0.48 eV, 194% of their mean size (0.12 eV without RPBE)"}, "reaction_energy_eV": {"rev-vdW-DF2": 0.27, "r²SCAN+rVV10": 0.28, "optB88-vdW": 0.44, "RPBE": 0.31, "range": "0.17 eV, 52% of their mean size (0.17 eV without RPBE)", "signs": "agree"}, "rates": {"about": "By transition-state theory, at kT/h over the highest in free energy of the top and the two sides, with no tunnelling, diffusion or count of equivalent paths. Where two fragments meet, a constant is per site, and is to be multiplied by both coverages. The adsorbate's atoms vibrate harmonically on a rigid slab, with imaginary modes and those under 50 cm⁻¹ raised to that, which understates the entropy of what is loosely bound.", "°C": [200, 300, 400], "forward": {"rev-vdW-DF2_zero_point_change_to_the_top_eV": -0.08, "rev-vdW-DF2_prefactor_over_the_top_at_300_°C_per_s": "2.5e+14", "log10_rate_constant_per_s": {"rev-vdW-DF2": [10.5, 11.1, 11.5], "r²SCAN+rVV10": [10.5, 11.0, 11.4], "optB88-vdW": [8.8, 9.6, 10.2], "RPBE": [10.1, 10.7, 11.2], "range": [1.7, 1.5, 1.3], "range_without_RPBE": [1.7, 1.5, 1.3]}}, "backward": "In every method its free energy only falls, so it's at the theory's ceiling of kT/h, about 1e13 per s."}, "in_rev-vdW-DF2": {"apart": {"SiHN(CH3)2*": "N to 1 Mo; Si to 2 Mo and 1 Si", "SiN(CH3)2*": "N to 1 Si; Si to 3 Mo and 2 Si", "H*": "H to 3 Mo"}, "along_the_path": {"before": {"eV_against_the_top_on_the_structures_mesh": -0.19, "parting_Si10–H11_Å": 1.72, "bonded": "Si to 2 Mo and 2 Si; H to 1 Mo"}, "top": {"eV_against_the_top_on_the_structures_mesh": 0.0, "parting_Si10–H11_Å": 2.46, "bonded": "Si to 2 Mo and 2 Si; H to 1 Mo"}, "after": {"eV_against_the_top_on_the_structures_mesh": -0.01, "parting_Si10–H11_Å": 2.76, "bonded": "Si to 2 Mo and 2 Si; H to 1 Mo and 1 Si"}}, "at_the_top": {"bonds_to_the_slab_Å": {"Si10–Mo(s)": [2.46, 2.49], "Si10–Si(s)": [2.51, 2.54], "H11–Mo(s)": [1.78]}, "own_bonds_Å": {"C1–N5": 1.46, "N5–C6": 1.46, "N5–Si10": 1.7}, "bader_charge_e": -0.22, "bader_charges_e": {"C1": 0.35, "N5": -1.46, "C6": 0.35, "Si10": 0.79}, "work_function_eV": {"clean": 4.7, "with_it": 4.13}, "d_band_centre_of_the_bonded_atoms_when_clean_eV": -0.28, "largest_move_of_a_slab_atom_Å": 0.17, "wavenumbers_cm-1": "416i 42 54 63 129 181 190 204 207 274 337 394 544 698 986 1051 1078 1124 1161 1277 1396 1419 1425 1435 1445 1468 1612 2894 2897 2935 2943 3011 3022", "structure_Å": "C1 0.00 0.00 3.85; H2 0.87 0.01 4.53; H3 0.08 0.86 3.17; H4 -0.91 0.11 4.46; N5 -0.04 -1.24 3.08; C6 -0.06 -2.45 3.90; H7 -0.08 -3.34 3.25; H8 0.83 -2.50 4.54; H9 -0.96 -2.46 4.54; Si10 -0.05 -1.33 1.38; H11 -1.01 0.93 1.12; Mo(s) 0.29 -2.83 -0.53; Mo(s) -0.49 0.29 -0.46; Si(s) -2.10 -1.92 0.00; Si(s) 1.93 -0.62 0.00"}}, "notes": ["In r²SCAN+rVV10, optB88-vdW, RPBE the top lies below the reactants or the products, so the barrier is only the rise to the higher of those."], "run_times": ["a search for a fragment's poses with the learned potential PET-MAD (83 atoms): 423 s on 16 vCPUs (AMD EPYC).", "a search for a step's saddles with the learned potential PET-MAD (83 atoms): 682 s on 16 vCPUs (AMD EPYC).", "rev-vdW-DF2 search for a saddle and its ends in our DFT code, with the learned potential PET-MAD choosing the steps (83 atoms): 1,165 s on 16 vCPUs (Intel Xeon).", "rev-vdW-DF2 relaxation of a slab in our DFT code (72 atoms): 31 s on 16 vCPUs (AMD EPYC).", "rev-vdW-DF2 single point on a slab in our DFT code, with a search for lower electronic states, 3 runs (72 to 83 atoms): 15 to 238 s each on 16 vCPUs (AMD EPYC).", "r²SCAN+rVV10 single point on a slab in our DFT code, with a search for lower electronic states, 2 runs (72 to 83 atoms): 108 to 153 s each on 16 vCPUs (AMD EPYC).", "optB88-vdW single point on a slab in our DFT code, with a search for lower electronic states, 2 runs (72 to 83 atoms): 43 to 161 s each on 16 vCPUs (AMD EPYC, Intel Xeon).", "RPBE single point on a slab in our DFT code, with a search for lower electronic states, 2 runs (72 to 83 atoms): 35 to 91 s each on 16 vCPUs (AMD EPYC, Intel Xeon).", "searches for saddles and their ends with a learned potential, and not DFT (83 atoms): 24 s on one shared H100.", "rev-vdW-DF2 force constants of an adsorbate by finite differences in our DFT code, 2 runs (83 atoms): 686 to 1,176 s each on 16 vCPUs (Intel Xeon)."]}